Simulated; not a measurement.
{"formula": "Rb2KHgF5", "space_group": "Immm", "property": "orbital make-up of the electronic states", "method": {"name": "r²SCAN, with Löwdin's projections of the states", "program": "our DFT code", "known_error": "In our tests on 61 crystals, our DFT code and VASP agreed within 0.05 eV on a centre and 1 point on a share nine times in ten, but another choice of orbitals often changes a share by 10 to 60% of itself, and typically moves a centre by 0.1 eV, or by 0.3 for an early metal's d and 0.7 for a metal's p."}, "notes": ["Our DFT code projects the states on free atoms' orbitals, made orthogonal by Löwdin's method, and our own script averages over energy, so counts and shares are approximate.", "A shell's centre is the mean energy of the middle 80% of its filled states, over all its element's atoms, and its marks are the means around their 10% and 90% points. Its count includes its share of the bonds, so a formally empty shell has one too.", "What a shell has below the lowest energy that is counted, as in the 2s bands of N, O and F, is left out, so its count can be short.", "The shares of the highest filled and the lowest empty state are means over any states that are degenerate with them. Those within 0.3 eV can differ, since a flatter band nearby can outweigh that state.", "These states are calculated without spin–orbit coupling, which would split Hg 5d and Rb 4p.", "The remaining notes are on the crystal's structure and ground state.", "The gap of a halide in r²SCAN is typically 25 to 35% too narrow, by our tests.", "With spin–orbit coupling a gap in r²SCAN is usually too narrow, so it needn't be nearer the real one than the gap without."], "caution": "Some of these results are doubtful; see the notes after them.", "values": {"filled_shells": {"Rb 4p": {"electrons_per_atom": 6.0, "centre_eV": -8.79, "lower_mark_eV": -9.0, "upper_mark_eV": -8.6}, "K 3p": {"electrons_per_atom": 6.0, "centre_eV": -12.36, "lower_mark_eV": -12.4, "upper_mark_eV": -12.3}, "Hg 5d": {"electrons_per_atom": 9.9, "centre_eV": -4.19, "lower_mark_eV": -5.3, "upper_mark_eV": -1.1}, "F 2p": {"electrons_per_atom": 5.8, "centre_eV": -2.28, "lower_mark_eV": -4.4, "upper_mark_eV": -1.3}}, "shares_within_0.3_eV_of_the_valence_band_top_percent": {"F 2p": 61, "Hg 5d": 37, "the rest": 2}, "shares_within_0.3_eV_of_the_conduction_band_bottom_percent": {"F 2p": 17, "the rest": 83}, "shares_of_the_highest_filled_state_percent": {"F 2p": 62, "Hg 5d": 36, "the rest": 2}, "shares_of_the_lowest_empty_state_percent": {"F 2p": 14, "the rest": 85}}, "structure": {"cell": {"a": 4.444, "b": 6.306, "c": 13.357}, "sites": [["Rb", "4i", 0, 0, 0.2907], ["K", "2b", 0, 0.5, 0.5], ["Hg", "2d", 0.5, 0, 0.5], ["F", "2c", 0.5, 0.5, 0], ["F", "8l", 0, 0.2495, 0.1257]], "relaxed_in": "r²SCAN", "starting_structure": "a calculated one from the Alexandria database"}, "ground_state": {"method": "r²SCAN", "program": "our DFT code", "energy_above_hull_meV_per_atom": 64, "magnetic_order": "none"}, "notes_on_the_results": {"notes": ["Energies are from the valence-band top, and states are counted down to −12 eV, or −17 for Rb 4p, K 3p and Hg 5d. A shell may have gaps between its marks, so its centre is a mean and needn't be a level. Weight in a distant band can pull a mark far out, and the centre too.", "The highest energy at which Rb 4p holds most of the states is −8.59 eV, and the next band begins 1.90 eV above that. The highest energy at which K 3p holds most of the states is −12.24 eV, and the next band begins 3.15 eV above that.", "The rest of the states lies in shells that aren't named, such as most elements' outer s, or in no orbital, as between the atoms. At the conduction-band bottom it is so large that the named shells are a poor description. Most metals' empty p shells aren't projected on, so their neighbours' counts and shares take in part of that weight."]}, "run_times": {"this_property": ["Our DFT code, r²SCAN single point with density of states (9 atoms, 6×6×6 k-mesh, 13×13×13 k-mesh for the density of states): 19 s on 16 vCPUs (Intel Xeon)."]}}